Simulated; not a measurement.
{"formula": "Ca2CuGa3Ge4", "space_group": "P-4m2", "property": "plasma frequency and Fermi velocity", "method": {"name": "r²SCAN", "program": "The DFT code and BoltzTraP2 26.3.1", "known_error": "In our tests on 28 metals, its plasma frequencies missed the measured ones by 13% in the median and were mostly too high, most of all in the magnets Fe and FeSn, at 1.7 and 2.6 times the measured."}, "notes": ["BoltzTraP2 interpolated the bands from 270 irreducible k-points. The sums over the Fermi surface are at 300 K, without spin–orbit coupling. The plasma frequency is Drude's, unscreened. All electrons are taken to have one mean free path λ, which isn't calculated. Correlations that make electrons heavier are left out."], "structure": {"cell": {"a": 4.47, "c": 9.959}, "sites": [["Ca", "2g", 0, 0.5, 0.2389], ["Cu", "1a", 0, 0, 0], ["Ga", "1b", 0.5, 0.5, 0], ["Ga", "2g", 0, 0.5, 0.6287], ["Ge", "1c", 0.5, 0.5, 0.5], ["Ge", "1d", 0, 0, 0.5], ["Ge", "2g", 0, 0.5, 0.8742]], "relaxed_in": "r²SCAN", "starting_structure": "a calculated one from the Alexandria database"}, "values": {"plasma_frequency_eV": 5.36, "rms_fermi_velocity_1e5_m_per_s": 9.56, "resistivity_times_mean_free_path_1e-16_ohm_m2": 18.6, "lowest_plasma_frequency_eV": 1.7, "highest_plasma_frequency_eV": 6.45, "resistivity_times_mean_free_path_along_best_axis_1e-16_ohm_m2": 13.2, "resistivity_times_mean_free_path_along_worst_axis_1e-16_ohm_m2": 101}, "ground_state": {"method": "r²SCAN", "program": "dft", "energy_above_hull_meV_per_atom": 132, "magnetic_order": "none"}, "notes_on_the_results": {"notes": ["The plasma frequency is 6.45 eV in the ab plane and 1.70 along c, with a root mean square of 5.36. On their own k-mesh, these sums have 0.24 states per eV and atom at the Fermi level.", "The resistivity times λ is 13.2 × 10⁻¹⁶ Ω m² in the ab plane and 101 along c, with a harmonic mean of 18.6."]}, "run_times": {"this_property": ["r²SCAN single point with band energies (10 atoms, 256 k-points, bands at 50 k-points): 26 s on 4 vCPUs (AMD EPYC).", "r²SCAN single point with band energies, 4 runs (10 atoms, 256 k-points): from 13 s (bands at 270 k-points) to 25 s (bands at 320 k-points) on 16 vCPUs, summing to 78 s.", "BoltzTraP2, band interpolation and Boltzmann transport, 3 runs (10 atoms): from 9 s (5 bands, 50 irreducible k-points) to 11 s (6 bands, 115 irreducible k-points) on 4 vCPUs (Intel Xeon), summing to 30 s.", "Together these used 25 vCPU-minutes."]}}